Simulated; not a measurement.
{"formula": "SrPa4O10", "space_group": "I4/mmm", "property": "relaxed structure and formation energy", "method": {"name": "r²SCAN", "program": "dft", "known_error": "On compounds of Pa to Cm in our tests, with or without rVV10, it missed over 50 measured formation enthalpies by 0.07 to 0.08 eV per atom and 147 volumes by 2.2% on average. Its competing phases and elements may have used any of our builds. Put on one zero, their energies agreed within 0.13 meV per atom in nine of ten, but about one magnetic run in fifty ended in another state."}, "notes": ["A learned potential took the relaxation's first steps, and DFT finished it. No distortion of lower symmetry was looked for, except any that an order of spins or orbitals brings, so the crystal may be unstable against one.", "The values with spin–orbit coupling rest on a further run, with no atom moved and the spins started along c. All the others leave it out. With Pa to Cm we haven't tested the coupling's effect on the formation energy against measurement, and it can differ much between functionals and between programs.", "The hull is built from a list of measured and predicted phases of these elements, in the same method. Most of those were relaxed by a learned potential and then loosely by DFT, which in a few left the potential's cell as it was.", "In our tests the cohesive energies of Th to Cm missed by up to 1 eV per atom.", "The states at the Fermi level are averaged over about 0.1 eV.", "A label such as Pa1 counts that element's sites, in the structure's order.", "The formation energy is relative to fcc Sr (ferromagnetic in r²SCAN, unlike the real metal; the moments lower that metal by about 8 meV per Sr atom), tetragonal Pa and O₂ molecules.", "Few compounds of Pa have been made, so a missing competing phase is likelier than usual.", "A partly filled 5f shell has several states in r²SCAN, and a calculation can end in one that is up to 0.1 eV per atom above the lowest, with another gap and another ranking of the magnetic orders.", "The moments on protactinium are the spins alone, without the orbital moment, which opposes the spin and is usually as large or larger. The real moments on protactinium, and their order, may be quite different, or they may vanish.", "Protactinium has no stable isotope, so this crystal is radioactive.", "r²SCAN can give a metal moments that are too large, or that the real one lacks, and can choose the wrong order."], "caution": "Some of these results are doubtful; see the notes after them.", "structure": {"cell": {"a": 3.843, "c": 27.85}, "sites": [["Sr", "2a", 0, 0, 0], ["Pa", "4e", 0, 0, 0.2001], ["Pa", "4e", 0, 0, 0.4012], ["O", "4d", 0, 0.5, 0.25], ["O", "8g", 0, 0.5, 0.0593], ["O", "8g", 0, 0.5, 0.1535]], "relaxed_in": "r²SCAN", "before_relaxation": {"source": "a calculated one from the Alexandria database", "space_group": "I4/mmm", "cell": {"a": 3.859, "c": 27.982}, "sites": [["Sr", "2a", 0, 0, 0], ["Pa", "4e", 0, 0, 0.2003], ["Pa", "4e", 0, 0, 0.4008], ["O", "4d", 0, 0.5, 0.25], ["O", "8g", 0, 0.5, 0.0596], ["O", "8g", 0, 0.5, 0.1538]]}}, "values": {"formation_energy_eV_per_atom": -3.838, "energy_above_hull_meV_per_atom": 29, "cohesive_energy_eV_per_atom": 7.55, "band_gap_eV": 0.0, "states_at_fermi_level_per_eV_per_atom": 0.34, "unenhanced_sommerfeld_coefficient_mJ_per_K2_per_mol_of_atoms": 0.79, "density_g_per_cm3": 9.46, "volume_Å3_per_atom": 13.71, "magnetic_order": "ferromagnetic", "kind_of_order_is_decided_in_this_method": false, "net_moment_μB_per_formula_unit": 2.0, "formation_energy_with_spin_orbit_eV_per_atom": -3.859, "band_gap_with_spin_orbit_eV": 0.0, "states_at_fermi_level_with_spin_orbit_per_eV_per_atom": 0.66, "dimensions_of_bonding": 3, "is_polar": false, "nearest_neighbours_Å": {"Pa–O": 2.21, "Sr–O": 2.53}, "neighbours": {"Sr": "8 O at 2.53 Å [SrO₈ cube]", "Pa1": "8 O (4 at 2.32 and 4 at 2.37 Å) [PaO₈ cube]", "Pa2": "8 O (4 at 2.21 and 4 at 2.45 Å) [PaO₈ cube]", "O1": "4 Pa at 2.37 Å", "O2": "2 Pa at 2.21 Å (120° apart) and 2 Sr at 2.53 Å", "O3": "4 Pa (2 at 2.32 and 2 at 2.45 Å)"}, "shortest_distances_of_other_pairs_Å": {"Sr–Sr": 3.84, "Pa–Pa": 3.84, "Sr–Pa": 3.87}, "lowest_mixture_of_other_formulas": [{"formula": "Sr2Pa11O26", "space_group": "P-1", "share_of_atoms": 0.743, "formation_energy_eV_per_atom": -3.867, "structure_is_by_analogy": true}, {"formula": "SrPa2O6", "space_group": "C2/m", "share_of_atoms": 0.257, "formation_energy_eV_per_atom": -3.865, "structure_is_from": "our own calculations"}], "energy_above_that_mixture_meV_per_atom": 29}, "notes_on_the_results": {"notes": ["Through its 8 O, Sr shares edges with 4 Sr and 8 Pa. Through its 8 O, Pa1 shares edges with 12 Pa. Through its 8 O, Pa2 shares edges with 4 Sr and 8 Pa.", "Another structure of this formula, one built by analogy with a form of MgPa₄O₁₀, in space group I4/m, lies 25 meV per atom below the crystal. That structure has a formation energy of −3.862 eV per atom and 13.6 Å³ per atom, and is listed with 15 atoms in its primitive cell. On its own mesh of k-points, that structure's gap is zero in r²SCAN (a full calculation may find another magnetic order, and a gap that differs by about 1 eV).", "The relaxed crystal is itself among the listed phases, one from Alexandria.", "The magnetic order is undecided, since the lowest states are too close to rank with confidence.", "Its Fermi level lies about 0.5 eV above a gap of about 2.3 eV, with 2 electrons between them for every 15 atoms. r²SCAN puts the filled 5f levels of protactinium too high and the empty ones too low, which can close a gap, and then makes its magnetic order unreliable. Such salts are usually insulators, so the real crystal may well have a gap.", "Spin–orbit coupling's change in the states at the Fermi level is so large that it may come from a sharp peak in the density of states, and is then unreliable.", "Spin–orbit coupling takes its largest spin moment from 0.54 to 0.35 μB."]}, "run_times": {"relaxation_and_ground_state": ["The learned potential PET-MAD, first guess at the structure, which DFT may not use (15 atoms): 16 s on 4 vCPUs (AMD EPYC).", "r²SCAN single point, 9 runs (15 atoms): from 10 s (128 k-points, light settings) to 25 s (128 k-points, spin-polarised, light settings) on 4 vCPUs (AMD EPYC), summing to 2.8 min.", "r²SCAN single point, 14 runs (spin-polarised): from 9 s (30 atoms, 64 k-points, light settings) to 23 s (30 atoms, 100 k-points, light settings) on 16 vCPUs (AMD EPYC), summing to 3.4 min.", "r²SCAN relaxation, 2 runs (15 atoms, 200 k-points, spin-polarised, 5 steps): 14 to 19 s each on 16 vCPUs (AMD EPYC).", "r²SCAN single point with band energies, 2 runs (15 atoms, 484 k-points, spin-polarised): 17 s (bands at 10 k-points) and 32 s (bands at 119 k-points) on 16 vCPUs (AMD EPYC).", "r²SCAN single point with density of states (15 atoms, 144 k-points, 1,152-point k-mesh for the density of states, spin-polarised): 20 s on 16 vCPUs (AMD EPYC).", "r²SCAN+SOC single point with density of states (15 atoms, 144 k-points, 1,152-point k-mesh for the density of states): 40 s on 16 vCPUs (AMD EPYC).", "Together these used 1.7 vCPU-hours."]}}